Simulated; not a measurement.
{"formula": "Sr2Rh3PtGa4", "space_group": "P-4m2", "property": "orbital make-up of the electronic states", "method": {"name": "r²SCAN, with Löwdin's projections of the states", "program": "our DFT code", "known_error": "In our tests on 61 crystals, our DFT code and VASP agreed within 0.05 eV on a centre and 1 point on a share nine times in ten, but another choice of orbitals often changes a share by 10 to 60% of itself, and typically moves a centre by 0.1 eV, or by 0.3 for an early metal's d and 0.7 for a metal's p."}, "notes": ["Our DFT code projects the states on free atoms' orbitals, made orthogonal by Löwdin's method, and our own script averages over energy, so counts and shares are approximate.", "A shell's centre is the mean energy of the middle 80% of its filled states, over all its element's atoms, and its marks are the means around their 10% and 90% points. Its count includes its share of the bonds, so a formally empty shell has one too.", "Energies are from the Fermi level, and states are counted down to −12 eV, or −17 for Ga 4s and Ga 4p. A shell may have gaps between its marks, so its centre is a mean and needn't be a level. Weight in a distant band can pull a mark far out, and the centre too.", "Densities of states are of both spins, and are converged to about 5%, except beside narrow peaks and in dips. Those at the Fermi level are averaged over about 0.1 eV, so beside a steep edge they take in its tail.", "The rest of the states lies in shells that aren't named, such as most elements' outer s, or in no orbital, as between the atoms. Most metals' empty p shells aren't projected on, so their neighbours' counts and shares take in part of that weight.", "The empty d shell of Sr is projected on for the shares, and not for the counts.", "The d shell of Sr is wide enough to take in part of the neighbours' states, so its weight at the Fermi level can be too high.", "These states are calculated without spin–orbit coupling, which would split Pt 5d."], "values": {"filled_shells": {"Rh 4d": {"electrons_per_atom": 8.5, "centre_eV": -2.35, "lower_mark_eV": -4.1, "upper_mark_eV": -1.3}, "Pt 5d": {"electrons_per_atom": 9.1, "centre_eV": -3.6, "lower_mark_eV": -5.1, "upper_mark_eV": -2.0}, "Ga 4s": {"electrons_per_atom": 1.3, "centre_eV": -6.75, "lower_mark_eV": -8.5, "upper_mark_eV": -2.3}, "Ga 4p": {"electrons_per_atom": 2.1, "centre_eV": -3.04, "lower_mark_eV": -5.9, "upper_mark_eV": -0.6}}, "states_at_the_fermi_level_per_eV_per_atom": 0.38, "mean_states_per_eV_per_atom_in_ranges_from_the_fermi_level": {"−1.5 to 0 eV": 0.44, "−0.3 to 0 eV": 0.36, "0 to 0.3 eV": 0.39, "0 to 1.5 eV": 0.5}, "shares_at_the_fermi_level_percent": {"Ga 4p": 37, "Rh 4d": 30, "Sr 4d": 16, "Ga 4s": 6, "Pt 5d": 3, "the rest": 8}, "states_at_the_fermi_level_per_eV_per_atom_of_its_element": {"Sr 4d": 0.3, "Rh 4d": 0.38, "Pt 5d": 0.11, "Ga 4s": 0.059, "Ga 4p": 0.35}}, "structure": {"cell": {"a": 4.313, "c": 10.248}, "sites": [["Sr", "2g", 0, 0.5, 0.246], ["Rh", "1a", 0, 0, 0], ["Rh", "2g", 0, 0.5, 0.6244], ["Pt", "1b", 0.5, 0.5, 0], ["Ga", "1c", 0.5, 0.5, 0.5], ["Ga", "1d", 0, 0, 0.5], ["Ga", "2g", 0, 0.5, 0.8721]], "relaxed_in": "r²SCAN", "starting_structure": "a calculated one from the Alexandria database"}, "ground_state": {"method": "r²SCAN", "program": "our DFT code", "energy_above_hull_meV_per_atom": 40, "magnetic_order": "none"}, "notes_on_the_results": {"notes": ["Within 1.5 eV of the Fermi level the density of states, per eV and atom and averaged over about 0.1 eV, is highest (0.70) at the lower end of that range. Within 1.5 eV of the Fermi level it is lowest (0.34) at −0.60 eV."]}, "run_times": {"this_property": ["Our DFT code, r²SCAN single point with density of states, 2 runs (10 atoms, 256 k-points, 1,575-point k-mesh for the density of states): 33 to 38 s each on 16 vCPUs (AMD EPYC).", "Of these, the runs added for the analysis of the shells (methods run: r²SCAN) used 8.8 vCPU-minutes.", "Of these, the runs added for the analysis of the Fermi level (methods run: r²SCAN) used 10 vCPU-minutes.", "A calculation may also rest on runs that weren't added for it."]}}